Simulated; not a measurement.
{"formula": "Ba2AgRhO6", "space_group": "I4/m", "property": "Bader charges", "method": {"name": "r²SCAN, with Bader's analysis of the density", "program": "our DFT code", "known_error": "In our tests on over 100 crystals, our DFT code's and VASP's mean charges of an element differed by 0.01 e in the median, and by about 0.3 e at most, in perchlorates, where our DFT code's match a calculation with all the electrons."}, "notes": ["Sites are numbered by element in the order of the structure's list, and are given only where an element's atoms differ by 0.05 e or more.", "A Bader charge is not an oxidation state: in a salt it's usually smaller, and in an alloy it also counts how the atoms share the space.", "Our own script averages the atoms' charges, and gives any maximum of the density on a bond between two like atoms of a non-metal or metalloid to those atoms.", "Electrons between the atoms, as in an electride, count as an atom's unless the density has a maximum there.", "The remaining notes are on the crystal's structure and ground state.", "Without a U, r²SCAN can turn an insulating oxide or halide with moments into a metal.", "r²SCAN can give a metal moments that are too large, or that the real one lacks, and can choose the wrong order."], "caution": "The crystal's structure or ground state is in some doubt; see the notes after the results.", "values": {"mean_charges_e": {"Ag": 1.06, "Ba": 1.61, "Rh": 1.9, "O": -1.03}, "charges_of_unlike_sites_e": {"O1": -1.07, "O2": -1.02}, "mean_basin_volumes_Å3": {"Ag": 13.9, "Ba": 22.0, "Rh": 9.7, "O": 12.4}}, "structure": {"cell": {"a": 5.663, "c": 8.865}, "sites": [["Ag", "2a", 0, 0, 0], ["Ba", "4d", 0, 0.5, 0.25], ["Rh", "2b", 0, 0, 0.5], ["O", "4e", 0, 0, 0.284], ["O", "8h", 0.2123, 0.3085, 0]], "relaxed_in": "r²SCAN", "starting_structure": "a calculated one from the Alexandria database"}, "ground_state": {"method": "r²SCAN", "program": "our DFT code", "energy_above_hull_meV_per_atom": 49, "magnetic_order": "ferromagnetic"}, "notes_on_the_results": {"notes": ["The remaining notes are on the crystal's structure and ground state.", "The crystal's relaxation began in space group C2/m with 10 atoms in the primitive cell, and ended within 0.03 Å of the higher symmetry of space group I4/m.", "The ground state leaves out spin–orbit coupling, which is strong on Rh, and can change or remove the moments, and with them the order and any gap."]}, "run_times": {"this_property": ["Our DFT code, r²SCAN single point with Bader charges (20 atoms, 300 k-points, spin-polarised): 1.7 min on 16 vCPUs (AMD EPYC)."]}}